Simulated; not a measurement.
{"formula": "ScTi2Al5", "space_group": "I4/mmm", "property": "relaxed structure and formation energy", "method": {"name": "r²SCAN", "program": "dft", "known_error": "On alloys and other crystals with few anions or none in our tests, it missed measured formation enthalpies by 0.05 eV per atom and volumes by 1.5% on average. Its competing phases and elements may have used one too. Put on one zero, their energies agreed within 0.13 meV per atom in nine of ten, but about one magnetic run in fifty ended in another state."}, "notes": ["A learned potential took the relaxation's first steps, and DFT finished it. No distortion of lower symmetry was looked for, except any that an order of spins or orbitals brings, so the crystal may be unstable against one.", "The hull is built from a list of measured and predicted phases of these elements, in the same method. Most of those were relaxed by a learned potential and then loosely by DFT, which in a few left the potential's cell as it was.", "In our tests the cohesive energies of 22 transition metals missed by 0.4 eV per atom on average, and a compound carries its elements' errors in proportion.", "The states at the Fermi level are averaged over about 0.1 eV.", "A label such as Al1 counts that element's sites, in the structure's order.", "The formation energy is relative to hcp Sc (ferromagnetic in r²SCAN, unlike the real metal; the moments lower that metal by about 40 meV per Sc atom), ω-Ti (lower in r²SCAN than its usual form) and fcc Al.", "Our list of phases has no other structure of this formula, so none was compared."], "structure": {"cell": {"a": 4.003, "c": 16.61}, "sites": [["Sc", "2a", 0, 0, 0], ["Ti", "4e", 0, 0, 0.2429], ["Al", "2b", 0, 0, 0.5], ["Al", "8g", 0, 0.5, 0.1289]], "relaxed_in": "r²SCAN", "before_relaxation": {"source": "a calculated one from the Alexandria database", "space_group": "I4/mmm", "cell": {"a": 4.018, "c": 16.649}, "sites": [["Sc", "2a", 0, 0, 0], ["Ti", "4e", 0, 0, 0.2426], ["Al", "2b", 0, 0, 0.5], ["Al", "8g", 0, 0.5, 0.1293]]}}, "values": {"formation_energy_eV_per_atom": -0.464, "energy_above_hull_meV_per_atom": 22, "cohesive_energy_eV_per_atom": 4.38, "band_gap_eV": 0.0, "states_at_fermi_level_per_eV_per_atom": 0.54, "unenhanced_sommerfeld_coefficient_mJ_per_K2_per_mol_of_atoms": 1.28, "density_g_per_cm3": 3.44, "volume_Å3_per_atom": 16.64, "magnetic_order": "none", "dimensions_of_bonding": 3, "is_polar": false, "nearest_neighbours_Å": {"Ti–Al": 2.76, "Sc–Al": 2.83}, "neighbours": {"Sc": "12 Al (4 at 2.83 and 8 at 2.93 Å) [cuboctahedron]", "Ti": "8 Al (4 at 2.76 and 4 at 2.92 Å) and 4 Ti at 2.84 Å [cuboctahedron]", "Al1": "4 Sc at 2.83 Å and 8 Al at 2.93 Å [cuboctahedron]", "Al2": "4 Ti (2 at 2.76 and 2 at 2.92 Å), 6 Al (4 at 2.83 and 2 at 2.93 Å) and 2 Sc at 2.93 Å [cuboctahedron]"}, "lowest_mixture_of_other_formulas": [{"formula": "ScAl2", "space_group": "Fd-3m", "share_of_atoms": 0.375, "formation_energy_eV_per_atom": -0.53, "structure_is_from": "the Materials Project"}, {"formula": "TiAl2", "space_group": "I4_1/amd", "share_of_atoms": 0.375, "formation_energy_eV_per_atom": -0.471, "structure_is_from": "the Materials Project"}, {"formula": "TiAl", "space_group": "P4/mmm", "share_of_atoms": 0.25, "formation_energy_eV_per_atom": -0.444, "structure_is_from": "the Materials Project"}], "energy_above_that_mixture_meV_per_atom": 22}, "notes_on_the_results": {"notes": ["The relaxed crystal is itself among the listed phases, one from Alexandria.", "Weak moments appear on a coarse mesh of k-points, but the finest leaves only a net 0.11 μB in its cell of 8 atoms, which counts as a trace."]}, "run_times": {"relaxation_and_ground_state": ["The learned potential PET-MAD, first guess at the structure, which DFT may not use (8 atoms): 13 s on 4 vCPUs (AMD EPYC).", "r²SCAN single point, 15 runs: from 4 s (8 atoms, 64 k-points, spin-polarised) to 2.1 min (16 atoms, 288 k-points, spin-polarised, light settings) on 4 vCPUs, summing to 6.5 min.", "r²SCAN single point, 2 runs (16 atoms, spin-polarised, light settings): 4 s (196 k-points) and 9 s (200 k-points) on 16 vCPUs (AMD EPYC).", "r²SCAN single point (16 atoms, 288 k-points, spin-polarised, light settings): 4 s on one H100 GPU.", "r²SCAN relaxation, 2 runs (8 atoms, 400 k-points, spin-polarised, 5 steps): 23 s each on 4 vCPUs (Intel Xeon 6975P-C).", "r²SCAN single point with band energies (8 atoms, 400 k-points, bands at 157 k-points): 12 s on 4 vCPUs (Intel Xeon 6975P-C).", "Together these used 34 vCPU-minutes and 4 s of an H100."]}}